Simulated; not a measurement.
{"formula": "Mn2O3F", "space_group": "Imma", "property": "effective masses", "method": {"name": "r²SCAN+U without spin–orbit coupling or phonons, as the bare bands' conductivity masses, averaged over each edge's carriers at 300 K", "program": "The DFT code and BoltzTraP2 26.3.1", "known_error": "We have no test on magnets, whose masses depend strongly on the functional and the U."}, "notes": ["A carrier's mass is the harmonic mean over directions.", "The distance to the next band is the least at one k-point, among the states within 0.1 eV of the edge.", "A density-of-states mass is that of one band with both spins which would hold as many carriers.", "The moments are held in their order, which a real crystal may have lost at 300 K. Another order, even of nearly the same energy, can halve or double a heavy mass.", "These masses can depend strongly on the U, and with the same U two codes differed by a quarter in one of our tests. Real carriers in such a crystal may hop as small polarons, which are left out.", "Coordinates of k are in the reciprocal axes of the conventional cell.", "The remaining notes are on the crystal's structure and ground state.", "In our tests on oxides, the gap in r²SCAN with a U missed measured ones by 0.5 eV on average, and was about as often too wide as too narrow.", "r²SCAN+U can choose the wrong magnetic order, or give one to a crystal that really has none."], "caution": "Some of these results are doubtful; see the notes after them.", "values": {"electron_mass_mₑ": 0.61, "electron_masses_by_direction_mₑ": {"along b": 0.4, "along c": 0.74, "along a": 0.95}, "electron_density_of_states_mass_mₑ": 0.6, "effective_density_of_conduction_states_at_300_K_per_cm3": 1.2e+19, "conduction_bottom_at": "near k = (0, 0, 0.2)", "distance_to_the_next_conduction_band_of_its_spin_eV": 1.29, "distance_to_the_conduction_bottom_of_the_other_spin_eV": 1.86, "hole_mass_mₑ": 2.3, "hole_masses_by_direction_mₑ": {"along c": 1.7, "along b": 2.3, "along a": 3.3}, "hole_density_of_states_mass_mₑ": 4.8, "effective_density_of_valence_states_at_300_K_per_cm3": 2.6e+20, "valence_top_at": "Γ", "distance_to_the_next_valence_band_of_its_spin_eV": 0.0, "distance_to_the_valence_top_of_the_other_spin_eV": 0.37}, "structure": {"cell": {"a": 5.922, "b": 6.241, "c": 6.485}, "sites": [["Mn", "4c", 0.25, 0.25, 0.25], ["Mn", "4e", 0, 0.25, 0.7243], ["O", "4e", 0, 0.25, 0.4367], ["O", "8g", 0.25, 0.558, 0.25], ["F", "4e", 0, 0.25, 0.0233]], "relaxed_in": "r²SCAN+U (U = 1.7 eV on Mn)", "starting_structure": "a calculated one from the Materials Project"}, "ground_state": {"method": "r²SCAN+U", "program": "dft", "energy_above_hull_meV_per_atom": 35, "magnetic_order": "ferromagnetic"}, "notes_on_the_results": {"notes": ["HSE06 puts the conduction bottom at Γ, so the electrons' masses may differ from these.", "HSE06 puts the valence top at zone-boundary point k = (0.5, 0.5, 0), so the holes' masses may differ from these.", "The gap of these bands, 0.31 eV, is well under HSE06's, 1.57, but HSE06 can overstate the gaps of such compounds, so either may be the nearer.", "The real crystal may be a metal, without these band edges.", "The remaining notes are on the crystal's structure and ground state.", "The gap depends on the magnetic order: on the k-points of the final runs in r²SCAN+U, an order with opposed spins at +5.6 meV per Mn has a gap about 0.4 eV wider than the given order's."]}, "run_times": {"this_property": ["r²SCAN+U single point with band energies, 7 runs (12 atoms, 384 k-points, spin-polarised): from 9 s (bands at 89 k-points) to 25 s (bands at 320 k-points) on 16 vCPUs, summing to 2.0 min.", "BoltzTraP2, band interpolation and Boltzmann transport (12 atoms, 7 bands, 608 irreducible k-points): 37 s on 4 vCPUs (Intel Xeon).", "Together these used 35 vCPU-minutes."]}}